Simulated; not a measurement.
{"material": "amorphous As₈Se₉₂", "family": "infrared chalcogenide glasses", "design": {"base": "Se", "second": "As", "second_percent": 8, "third": null, "third_percent": 0, "fourth": null, "fourth_percent": 0}, "nominal_atomic_percent": {"As": 8.0, "Se": 92.0}, "method": "A learned potential (a NEP) cooled 6 melts of about 100 atoms (starting temperature 1200 K) at 0.7 K/ps, under 0.3 GPa, and another, PET-MAD, annealed them. r²SCAN+rVV10 then relaxed each glass's atoms and volume at 0 K. The melts were cooled under a load, which was chosen to bring six trial glasses near their measured densities. So fast a quench leaves more disorder than a real glass has, and the composition may really crystallise or unmix. VASP then calculated the cells in r²SCAN+rVV10 at one k-point, without spin. A cell counts as relaxed if no force is over 0.15 eV/Å. A learned potential proposes how the ions follow a strain or a field, and directions in which it slides are pinned. That can leave one cell's modulus a fifth too high. The moduli are Voigt's averages, an upper bound. Neighbours are counted within 0.4 Å of the sum of their covalent radii but not across four-membered rings, and their means are over the atoms. The mean bond length averages each kind of bond's median. The formation energy is from the elements' crystals and molecules, whose runs had their own cutoff and k-meshes, with no correction. The electrons' responses are plain r²SCAN's. The spectrum is of independent electrons on a finer mesh, with the empty bands raised by HSE06's shift. Tauc's line is fitted where α is 100,000 to 400,000 per cm. The index is at 1550 nm, from that spectrum alone. The index leaves out the defects' absorption, below the Tauc gap or under 0.25 eV in r²SCAN. A nearly gapless cell's index can be a fifth from the others'.", "check_against_measurements": {"summary": "Against measurements on chalcogenide films and glasses, this method's mean error, and its root-mean-square error in a change, were: density 3% low and 4% (32 cases, and 1 with no value); Young's modulus 14% low and 20% (32 cases); index 7% high and 11% (18 cases); dielectric constant κ 4% high and 24% (8 cases, and 2 with no value); Tauc gap 22% low and 29% (27 cases). Over amorphous materials of all sorts, they were 1% high and 2% for 50 bond lengths, and 1% high and 13% for 53 coordination numbers. Between like materials the Tauc gap did no better than predicting no change. There were too few cases to judge dielectric constant κ. No formation energy or thermal conductivity was compared.", "properties": {"density": {"bar": "met", "least_change_taken_as_resolved": "10%"}, "Young's modulus": {"bar": "missed, with an error in a change of 20%, against a bar of 13% and 44% for predicting no change", "least_change_taken_as_resolved": "22%"}, "refractive index": {"bar": "missed, with an error in a change of 11%, against a bar of 3.5% and 22% for predicting no change", "least_change_taken_as_resolved": "13%"}, "mean bond length": {"bar": "missed, with an error in a change of 2.7% among films, against a bar of 2% and 22% for predicting no change", "least_change_taken_as_resolved": "4%"}, "mean coordination number": {"bar": "missed, with an error in a change of 13% (15% among films), against a bar of 10% and 69% for predicting no change", "least_change_taken_as_resolved": "17%"}}, "failed": {"Tauc gap, between like materials": "an error in a change of 29%, against a bar of 9% and 24% for predicting no change"}}, "remarks": ["Tauc's line is fitted to the cells' mean r²SCAN spectrum of independent electrons, raised by that much, where α is 100,000 to 400,000 cm⁻¹."], "density_g_per_cm3": {"mean": 4.208, "standard_error": 0.032, "cells": 6}, "youngs_modulus_gpa": {"mean": 11.458, "standard_error": 0.806, "cells": 6}, "refractive_index": {"mean": 2.651, "standard_error": 0.018, "cells": 4}, "static_dielectric_constant": {"mean": 9.145, "standard_error": 0.67, "cells": 4}, "tauc_gap_ev": {"mean": 1.482, "standard_error": 0.031, "cells": 4}, "mean_coordination": {"mean": 2.08, "standard_error": 0.005, "cells": 6}, "mean_bond_length_angstrom": {"mean": 2.371, "standard_error": 0.002, "cells": 6}, "formation_energy_ev_per_atom": {"mean": 0.068, "standard_error": 0.002, "cells": 6}, "reuss_lower_bound_on_youngs_modulus_gpa": 10.531, "neighbours": {"As": {"Se": {"number": 3.021, "median_distance_angstrom": 2.423}}, "Se": {"As": {"number": 0.263, "median_distance_angstrom": 2.423}, "Se": {"number": 1.736, "median_distance_angstrom": 2.355}}}, "spectrum": {"note": "Near and below the gap it includes the defect states that so fast a quench leaves.", "photon_energy_ev": [0.5, 1.0, 1.5, 2.0, 2.5, 3.0, 3.5, 4.0, 4.5], "epsilon_2": [0.0, 0.0, 0.094, 1.493, 4.83, 6.735, 7.799, 8.262, 7.792]}, "notes_on_the_results": {"remarks": ["HSE06's highest filled and lowest empty levels at Γ, which may be a defect's, lie 1.63, 1.39, 1.90, 1.74 eV apart in the cells. It puts the six levels on each side of the gap 0.58 eV further apart, on average, than r²SCAN does.", "The cells' own indices are 2.620, 2.693, 2.623, 2.666, and those cells' mean density is 4.188 g/cm³."]}, "run_times": ["melt and quench on a learned NEP in LAMMPS, and an anneal on PET-MAD-S 1.6, 6 runs (100 atoms): 980 to 1,199 s each on 4 vCPUs (AMD EPYC, Intel Xeon).", "r²SCAN+rVV10 relaxation in VASP, 6 runs (100 atoms): 389 to 2,600 s each on 16 vCPUs (AMD EPYC, Intel Xeon).", "r²SCAN response to a field in VASP, 4 runs (100 atoms): 1,420 to 2,636 s each on 16 vCPUs (AMD EPYC, Intel Xeon).", "r²SCAN+rVV10 force constants in VASP, 4 runs (100 atoms): 351 to 512 s each on 16 vCPUs (AMD EPYC).", "r²SCAN+rVV10 elastic constants in VASP, 6 runs (100 atoms): 729 to 1,267 s each on 16 vCPUs (AMD EPYC).", "HSE06 levels in VASP, 4 runs (100 atoms): 146 to 219 s each on 16 vCPUs (AMD EPYC).", "r²SCAN optical spectrum in VASP, 4 runs (100 atoms): 452 to 950 s each on 16 vCPUs (AMD EPYC, Intel Xeon)."]}